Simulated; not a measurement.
{"formula": "KBH4", "space_group": "P4_2/nmc", "property": "band gap", "method": {"name": "HSE06, without phonons or spin–orbit coupling, but for the values that name the coupling", "program": "dft"}, "notes": ["HSE06's band edges were sought on its k-mesh, at points where the ground state's bands lie at or near their edges, and where its own levels pointed to a narrower gap. So a place that symmetry doesn't fix is usually taken from those bands, and is only rough.", "Coordinates of k are in the reciprocal axes of the conventional cell."], "structure": {"origin_choice": 2, "cell": {"a": 4.676, "c": 6.555}, "sites": [["K", "2a", 0.75, 0.25, 0.75], ["B", "2b", 0.75, 0.25, 0.25], ["H", "8g", 0.25, 0.5362, 0.6423]], "relaxed_in": "r²SCAN", "starting_structure": "a measured one, of the deuterated compound, from the Crystallography Open Database"}, "values": {"band_gap_eV": 7.4, "gap_type": "indirect, but nearly direct", "valence_top_at": "Γ", "conduction_bottom_at": "near k = (0, 0, 0.17)", "least_direct_gap_eV": 7.41, "least_direct_gap_at": "near k = (0, 0, 0.17)", "band_gap_with_spin_orbit_eV": 7.4}, "ground_state": {"method": "r²SCAN", "program": "dft", "energy_above_hull_meV_per_atom": 0, "band_gap_eV": 6.54, "magnetic_order": "none"}, "notes_on_the_results": {"notes": ["At their nearest, the two edges' k-points lie 0.16 Å⁻¹ apart.", "Spin–orbit coupling doesn't change the gap in r²SCAN on this structure, and so is taken not to change HSE06's."], "on_the_method": {"known_error": "In our tests on 19 crystals other than halides to which it gave over 6 eV, HSE06 missed the measured gap, mostly an edge of absorption, by 0.65 eV on average, and was usually too narrow."}}, "run_times": {"this_property": ["HSE06 single point with band energies (12 atoms, 32 k-points, bands at 2 k-points): 9 s on 16 vCPUs (AMD EPYC).", "r²SCAN+SOC single point with band energies (12 atoms, 64 k-points, with a search for the band edges over many further k-points): 6 s on 16 vCPUs (AMD EPYC).", "Together these used 4.0 vCPU-minutes.", "Of these, the runs added for a study of the band edges with spin–orbit coupling (methods run: r²SCAN+SOC) used 96 vCPU-seconds.", "A calculation may also rest on runs that weren't added for it."]}}